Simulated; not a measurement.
{"material": "amorphous SiO₂/largely crystalline HfO₂ with an oxide layer of 75% Sn and 25% Li", "family": "dipole layers between amorphous silica and largely crystalline hafnia", "design": {"dopant": "Sn", "codopant": "Li", "share": 25}, "added_cations_1e14_per_cm2": {"Li": 1.81, "Sn": 5.44}, "method": "Learned potentials made this structure. NEP89 quenched the two films, and PET-MAD relaxed them, and then, with every mass set to 25 u, melted the middle of the stack at 5000 K, held it at 3200 K for 4.5 ps, cooled it to 1400 K in 9 ps and then to 100 K, and relaxed it. r²SCAN at 500 eV (PAW, Γ point, dipole correction) then relaxed it for up to 12 steps, towards 0.12 eV/Å. Atoms tagged 0 stayed where the potentials put them, and those tagged 2 moved as one body. The undoped stacks' and crystalline oxides' values were calculated beforehand in the DFT code, with the same PAW files. A threshold shift is the vacuum step of a blank, which is the same stack with a layer of HfO₂, less this stack's.", "check_against_measurements": "This method missed its check: for six elements, differences between mean shifts were 0.32 V off, where 0.25 was allowed and predicting no change gives 0.44. That supports a large change's direction, and not its size. The other quantities are unchecked. No measured shift was compared for Li. No measured shift was compared for Sn.", "limits": "There is no silicon channel, gate metal or fixed charge, and the layer was put at the interface by hand. The potentials have no explicit long-range electrostatics. PET-MAD's energies favour large dipoles more than r²SCAN's do, so it probably exaggerates differences between layers. The slab's free faces can set its gap. The melt's height is fixed by an assumed volume for each oxide, which the added thickness mostly repeats.", "note": "This is one small glass. Its step scatters from glass to glass by 0.6 to 1.2 V, depending on the layer, so only the mean of many is a prediction. A state's shares are as the DFT code divides it among the atoms, and another division would give other shares.", "zero_of_the_shifts": "The blank only adds HfO₂ to HfO₂, which should shift nothing, yet its vacuum step lies 0.26 ± 0.05 V from that of the stack with no layer, for an unknown cause. So the zero of these shifts is unsure by about that much, and those from the blank were mostly more negative than the measured ones.", "threshold_shift_of_all_cells_V": {"mean": -0.307, "standard_error": 0.076, "cells": 122, "mean_from_the_stack_with_no_layer": -0.059}, "r2SCAN": {"vacuum_step_hafnia_less_silica_eV": -2.327, "slab_gap_eV": 2.579, "highest_filled_state_shares": {"O": 0.96, "Si": 0.02, "Hf": 0.01, "Sn": 0.01, "Li": 0.01}, "lowest_empty_state_shares": {"O": 0.55, "Si": 0.0, "Hf": 0.07, "Sn": 0.37, "Li": 0.01}, "threshold_shift_V": 0.909, "largest_force_left_eV_per_angstrom": 0.111, "dopants": {"Li": {"effective_coordination_number": 3.17, "oxygen_bond_angstrom": 1.986, "share_of_its_oxygens_on_Si": 0.33, "share_of_its_oxygens_on_Hf": 0.33}, "Sn": {"effective_coordination_number": 5.08, "oxygen_bond_angstrom": 2.034, "share_of_its_oxygens_on_Si": 0.26, "share_of_its_oxygens_on_Hf": 0.7}}, "Si_O_Si_bridges": 43, "oxygens_on_one_Si": 10, "O_O_bonds": 0}, "structure_from_the_learned_potentials": {"cell_angstrom": [10.5, 10.5, 29.0], "elements": "O O O O O O Si O O O O O Si Si O O Si O O Si O O Si Si O O O Si O Si Si O O O O O Si O O O Si O O Si Si Si O Si Si Si Si Si O O Si Si O O O O O Si O O Si O O O O O O O Hf O Hf Hf O Hf Hf Hf O Hf O O O O O O O Hf Hf O Hf Hf O O O O Hf O O O Hf O O O O Hf O O O O O Hf O O O Hf Hf Hf O Hf O O O Hf Hf O O O O O O O O O O Hf Hf O O O Hf O O Sn Li O Sn Sn Sn Li O O Sn O O O O O O O Sn O O", "tags": "110111010000111101000011111101010110011010100010111110011111100110000001211121212222122121212111212211212112111221112111122221221122122221211122111111111111111111111", "positions_angstrom": [[7.658, 4.028, 11.557], [1.813, 0.206, 12.563], [5.738, 10.232, 6.339], [5.384, 10.163, 12.666], [2.47, 5.652, 11.987], [4.158, 0.558, 10.712], [6.43, 6.566, 7.567], [9.022, 7.509, 10.715], [1.25, 0.537, 7.452], [0.655, 1.933, 5.332], [3.642, 8.702, 6.777], [6.142, 5.999, 9.089], [5.136, 4.618, 14.912], [5.26, 6.925, 10.071], [10.052, 1.356, 9.106], [9.691, 0.676, 13.611], [0.728, 7.141, 7.968], [2.239, 1.851, 9.479], [9.621, 7.134, 5.421], [8.644, 1.46, 8.306], [10.139, 5.967, 7.726], [3.02, 0.403, 5.659], [3.842, 6.237, 12.565], [9.027, 0.097, 12.213], [8.97, 4.027, 19.328], [8.376, 1.431, 11.611], [0.969, 5.557, 14.063], [1.139, 4.936, 12.571], [0.461, 9.756, 5.226], [4.712, 9.068, 13.676], [0.999, 1.764, 8.489], [4.82, 5.998, 11.302], [2.16, 6.698, 7.316], [0.881, 7.201, 9.555], [5.987, 2.092, 11.316], [4.944, 6.432, 6.853], [1.363, 0.512, 5.836], [7.746, 2.45, 9.292], [0.936, 8.162, 11.888], [7.773, 0.113, 8.08], [3.121, 0.469, 9.557], [8.379, 9.39, 5.91], [8.912, 4.345, 13.859], [7.14, 9.61, 6.967], [4.124, 10.233, 6.716], [3.674, 7.267, 7.488], [4.1, 1.924, 13.058], [10.28, 2.947, 6.316], [0.083, 7.104, 10.954], [7.717, 7.813, 11.637], [1.194, 9.726, 11.432], [7.463, 2.54, 10.902], [1.365, 4.633, 16.81], [0.056, 8.493, 7.373], [9.87, 8.713, 5.92], [4.944, 1.075, 11.979], [10.178, 10.209, 11.155], [9.677, 9.063, 17.874], [4.166, 5.384, 13.881], [8.048, 9.273, 12.333], [1.149, 3.318, 12.588], [9.252, 5.818, 6.369], [8.962, 2.128, 6.854], [3.952, 7.823, 12.942], [7.662, 4.872, 12.959], [9.746, 4.379, 5.725], [3.961, 7.389, 9.083], [6.796, 8.162, 7.63], [7.65, 5.815, 6.775], [4.055, 0.388, 8.21], [0.745, 3.134, 7.632], [2.065, 9.806, 10.031], [5.145, 6.634, 22.244], [6.588, 4.614, 18.715], [5.166, 0.46, 18.335], [8.497, 5.603, 18.03], [5.144, 2.75, 23.717], [6.914, 8.283, 19.584], [3.394, 4.046, 23.347], [8.598, 0.328, 18.371], [1.645, 2.751, 23.719], [6.896, 9.298, 23.344], [10.395, 0.268, 21.958], [6.894, 2.797, 21.762], [2.187, 1.618, 15.356], [5.147, 8.003, 23.715], [5.144, 10.443, 23.769], [6.93, 1.654, 18.327], [3.393, 2.796, 21.762], [3.225, 2.849, 19.661], [3.395, 9.297, 23.344], [10.436, 6.44, 18.472], [6.892, 4.047, 23.347], [10.484, 2.689, 19.682], [5.312, 0.618, 16.34], [0.063, 1.254, 18.198], [3.395, 0.269, 21.955], [8.571, 9.436, 19.964], [8.643, 6.633, 22.245], [10.398, 8.047, 21.758], [3.555, 9.642, 17.898], [1.49, 9.33, 19.371], [10.395, 9.294, 23.346], [8.53, 0.912, 16.422], [3.396, 5.519, 21.958], [1.688, 1.595, 20.207], [5.086, 1.945, 20.005], [1.644, 6.633, 22.242], [3.632, 9.859, 14.598], [1.449, 4.053, 19.63], [6.874, 9.681, 17.845], [8.645, 8.002, 23.716], [8.644, 10.444, 23.774], [7.126, 3.015, 19.687], [3.72, 4.531, 18.642], [5.107, 6.926, 19.964], [10.396, 2.794, 21.765], [8.368, 2.498, 15.16], [10.267, 8.111, 19.639], [10.359, 4.765, 15.441], [8.712, 1.608, 20.124], [5.146, 1.384, 22.244], [3.396, 8.046, 21.76], [1.644, 5.192, 23.77], [5.144, 5.193, 23.771], [7.042, 10.101, 15.514], [1.645, 1.383, 22.246], [8.646, 2.752, 23.719], [4.456, 3.271, 15.526], [8.564, 4.085, 16.582], [8.641, 5.193, 23.773], [6.893, 5.519, 21.957], [1.798, 6.919, 20.12], [6.898, 8.047, 21.759], [1.644, 8.001, 23.714], [6.897, 0.271, 21.956], [1.646, 10.442, 23.772], [3.396, 8.348, 19.57], [10.394, 4.047, 23.348], [9.49, 6.483, 16.179], [5.176, 9.502, 19.823], [8.524, 6.854, 20.058], [8.647, 1.384, 22.248], [10.392, 5.519, 21.959], [0.013, 5.608, 11.587], [1.848, 5.642, 18.456], [2.661, 3.276, 16.374], [5.887, 8.662, 14.703], [1.724, 0.126, 17.778], [4.119, 1.338, 14.918], [5.152, 5.884, 18.091], [3.235, 8.728, 16.118], [10.369, 2.714, 15.112], [6.336, 7.985, 10.75], [10.077, 8.386, 16.06], [6.496, 4.31, 14.034], [6.988, 1.265, 14.399], [6.956, 6.997, 17.977], [1.348, 9.253, 16.273], [7.557, 6.486, 12.642], [3.34, 7.022, 17.928], [5.391, 5.6, 16.163], [0.985, 1.655, 13.699], [8.603, 8.977, 15.043], [3.183, 1.648, 18.03]]}, "structure_after_r2SCAN": {"cell_angstrom": [10.5, 10.5, 29.0], "elements": "O O O O O O Si O O O O O Si Si O O Si O O Si O O Si Si O O O Si O Si Si O O O O O Si O O O Si O O Si Si Si O Si Si Si Si Si O O Si Si O O O O O Si O O Si O O O O O O O Hf O Hf Hf O Hf Hf Hf O Hf O O O O O O O Hf Hf O Hf Hf O O O O Hf O O O Hf O O O O Hf O O O O O Hf O O O Hf Hf Hf O Hf O O O Hf Hf O O O O O O O O O O Hf Hf O O O Hf O O Sn Li O Sn Sn Sn Li O O Sn O O O O O O O Sn O O", "tags": "110111010000111101000011111101010110011010100010111110011111100110000001211121212222122121212111212211212112111221112111122221221122122221211122111111111111111111111", "positions_angstrom": [[7.65, 3.977, 11.521], [1.766, 0.168, 12.601], [5.738, 10.232, 6.339], [5.439, 10.228, 12.633], [2.472, 5.718, 11.959], [4.088, 0.442, 10.732], [6.43, 6.566, 7.567], [9.01, 7.519, 10.672], [1.25, 0.537, 7.452], [0.655, 1.933, 5.332], [3.642, 8.702, 6.777], [6.142, 5.999, 9.089], [5.131, 4.619, 14.85], [5.26, 6.919, 10.068], [10.05, 1.366, 9.113], [9.597, 0.922, 13.545], [0.728, 7.141, 7.968], [2.242, 1.849, 9.48], [9.621, 7.134, 5.421], [8.644, 1.46, 8.306], [10.139, 5.967, 7.726], [3.02, 0.403, 5.659], [3.86, 6.26, 12.538], [8.935, 0.125, 12.209], [9.036, 3.974, 19.25], [8.106, 1.3, 11.53], [0.909, 5.638, 13.995], [1.153, 4.981, 12.528], [0.461, 9.756, 5.226], [4.786, 9.082, 13.599], [0.999, 1.764, 8.489], [4.844, 5.967, 11.294], [2.16, 6.698, 7.316], [0.893, 7.211, 9.551], [5.814, 2.191, 11.183], [4.944, 6.432, 6.853], [1.363, 0.512, 5.836], [7.719, 2.461, 9.249], [0.867, 8.182, 11.874], [7.773, 0.113, 8.08], [3.087, 0.444, 9.535], [8.379, 9.39, 5.91], [8.904, 4.258, 13.816], [7.14, 9.61, 6.967], [4.124, 10.233, 6.716], [3.674, 7.267, 7.488], [4.033, 1.899, 13.029], [10.28, 2.947, 6.316], [0.065, 7.105, 10.921], [7.727, 7.793, 11.63], [1.132, 9.74, 11.426], [7.346, 2.53, 10.831], [1.437, 4.656, 16.701], [0.056, 8.493, 7.373], [9.87, 8.713, 5.92], [4.894, 1.095, 11.918], [10.137, 10.297, 11.199], [9.715, 8.991, 17.802], [4.121, 5.436, 13.891], [8.066, 9.234, 12.371], [1.226, 3.36, 12.603], [9.252, 5.818, 6.369], [8.962, 2.128, 6.854], [4.009, 7.855, 12.861], [7.663, 4.83, 12.912], [9.746, 4.379, 5.725], [3.961, 7.389, 9.083], [6.796, 8.162, 7.63], [7.65, 5.815, 6.775], [4.055, 0.388, 8.21], [0.745, 3.134, 7.632], [1.977, 9.827, 10.016], [5.217, 6.624, 22.173], [6.646, 4.557, 18.644], [5.244, 0.428, 18.283], [8.552, 5.527, 17.941], [5.216, 2.74, 23.646], [6.996, 8.246, 19.509], [3.466, 4.036, 23.276], [8.686, 0.286, 18.302], [1.717, 2.741, 23.649], [6.968, 9.288, 23.274], [10.467, 0.258, 21.888], [6.966, 2.787, 21.692], [2.245, 1.48, 15.398], [5.219, 7.993, 23.644], [5.216, 10.433, 23.698], [7.02, 1.597, 18.266], [3.465, 2.786, 21.691], [3.3, 2.821, 19.589], [3.467, 9.287, 23.274], [10.502, 6.4, 18.405], [6.964, 4.037, 23.276], [10.558, 2.647, 19.599], [5.39, 0.589, 16.3], [0.158, 1.197, 18.12], [3.467, 0.259, 21.884], [8.645, 9.407, 19.903], [8.715, 6.623, 22.174], [10.47, 8.037, 21.688], [3.637, 9.609, 17.807], [1.562, 9.307, 19.24], [10.467, 9.284, 23.275], [8.628, 0.841, 16.357], [3.468, 5.509, 21.887], [1.76, 1.585, 20.148], [5.165, 1.921, 19.939], [1.716, 6.623, 22.172], [3.718, 9.83, 14.563], [1.509, 4.011, 19.507], [6.952, 9.627, 17.774], [8.717, 7.992, 23.645], [8.716, 10.434, 23.703], [7.201, 2.966, 19.612], [3.779, 4.514, 18.596], [5.174, 6.888, 19.902], [10.468, 2.784, 21.694], [8.5, 2.353, 15.027], [10.347, 8.078, 19.557], [10.381, 4.743, 15.372], [8.797, 1.571, 20.056], [5.218, 1.374, 22.174], [3.468, 8.036, 21.689], [1.716, 5.182, 23.699], [5.216, 5.183, 23.701], [7.109, 10.015, 15.488], [1.717, 1.373, 22.176], [8.718, 2.742, 23.649], [4.45, 3.26, 15.443], [8.656, 4.014, 16.52], [8.713, 5.183, 23.702], [6.965, 5.509, 21.886], [1.864, 6.895, 20.048], [6.97, 8.038, 21.688], [1.716, 7.991, 23.643], [6.969, 0.261, 21.886], [1.718, 10.432, 23.702], [3.455, 8.328, 19.483], [10.466, 4.037, 23.278], [9.484, 6.436, 16.131], [5.243, 9.463, 19.753], [8.597, 6.83, 20.001], [8.719, 1.374, 22.177], [10.464, 5.509, 21.888], [0.014, 5.596, 11.529], [1.912, 5.619, 18.365], [2.671, 3.237, 16.292], [5.977, 8.632, 14.594], [1.824, 0.11, 17.602], [4.197, 1.303, 14.884], [5.217, 5.845, 18.035], [3.307, 8.643, 16.043], [10.521, 2.707, 15.111], [6.332, 7.974, 10.768], [10.147, 8.303, 16.003], [6.445, 4.327, 13.923], [7.011, 1.196, 14.386], [7.015, 6.947, 17.918], [1.413, 9.166, 16.193], [7.612, 6.449, 12.613], [3.412, 6.997, 17.861], [5.459, 5.557, 16.117], [1.061, 1.679, 13.68], [8.735, 8.995, 14.962], [3.275, 1.608, 17.984]]}, "run_times": ["melt and quench of 2 cells with the learned potential PET-MAD, 64 runs (165 atoms): 2,043 to 7,352 s each on 4 vCPUs (AMD EPYC, Intel Xeon).", "r²SCAN relaxation, 126 runs (165 atoms): 115 to 735 s each on 16 vCPUs (AMD EPYC, Intel Xeon).", "HSE06 single point, 3 runs (165 atoms): 440 to 572 s each on 16 vCPUs (AMD EPYC)."]}